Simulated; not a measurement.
{"molecule": "Ge(NMe2)4", "what": "The cross section and rate for the ionisation of tetrakis(dimethylamino)germane by electrons, with its polarisability, in the gas", "formula": "C8H24GeN4", "ligands": {"NMe2": "dimethylamido"}, "about": "Each species is calculated as one molecule in vacuum, in its lowest form found. Molecules are chosen to fill series, and some have never been made.", "series": ["The ions of M(NMe2)4, in the gas", "The ions of GeX4, in the gas", "The ions of GeH₄₋ₙ(NMe2)ₙ, in the gas", "The ions of GeMe₄₋ₙ(NMe2)ₙ, in the gas", "The ions of GeCl₄₋ₙ(NMe2)ₙ, in the gas", "The ions of Ge(NMe2)ₙ, in the gas"], "method": {"structure": "The lowest form found of the neutral, a singlet, from starts that the learned potential OrbMol-v2 proposed. It was relaxed in ωB97X-D3(BJ), in PySCF.", "cross_section": "The binary-encounter-Bethe (BEB) model of Kim and Rudd (Phys. Rev. A 50, 3954), a formula with no fitted constant, on the binding and kinetic energies of Hartree–Fock orbitals from PySCF 2.15.1. Those are in def2-TZVP. The level with the largest share (99%) of the orbital that ωB97X-D3(BJ)'s ion lacks is moved to ωB97M-V's vertical ionisation energy, as is any that lies above that, and the others keep Hartree–Fock's energies, which are often too deep. The rates depend strongly on those levels, so they're rougher than the peak. It's the total over all the ions that a collision gives, but leaves out excitation followed by autoionisation. Orbitals of like energies are listed together. Atoms beyond Ne have that basis uncontracted, and SBKJC core potentials, after Huo and Kim (Chem. Phys. Lett. 319, 576). Ionisation from those cores is left out.", "on_G₀W₀'s_levels": "The same sum, on ωB97X-D3(BJ)'s orbitals in that basis, with their binding energies from PySCF's G₀W₀ (density-fitted, by analytic continuation), and with no level moved. Each estimates a band of the photoelectron spectrum, without spin–orbit coupling, though beyond about 20 eV a real band often breaks up into satellites. Levels that DFT puts deeper than 40 eV only keep DFT's energies, and are marked so. A level's make-up is Löwdin's, in the free atoms' orbitals.", "dipole_and_polarisability": "ωB97M-V without its VV10 term, in PySCF, with all electrons in x2c-TZVPPall and diffuse functions. The polarisability is the electronic part alone, from the dipole in small static fields."}, "checks_against_measurements": ["On 13 measured peak cross sections of main-group molecules (etchants, CO2 and halides of Si, Ga, Ge and Sn), BEB on Hartree–Fock's levels is off by a mean of 1.54 Å² (20.6%), and it misses the limits that were set beforehand (20% in values, 50% in their differences, and 85% of those with the right sign). Its mean signed error is -9.8%, and its largest is 3.71 Å². Its differences between related molecules are 38% off, and 10 of the 11 that are clearly not zero have the right sign. On those 13, BEB on G₀W₀'s levels is off by 22.7%, and misses the limits too. On 7 more (alcohols, oxides of nitrogen and C2H2), which are too few to judge, the two are off by 12.5% and 20.6%, or 16.1% and 19.5% with a rough value for SiMe4.", "The rates, and the cross sections away from the peak, aren't checked.", "On 240 measured photoelectron bands up to 20 eV, of 50 small closed-shell molecules with no metal (matched in order), G₀W₀ is off by a mean of 0.24 eV (1.6%) and at most 1.0 eV, which passes the limit of 3% that was set beforehand. On 58 measured first bands of closed shells, many with heavy atoms, G₀W₀ is off by a mean of 0.15 eV (1.3%) and at most 0.5 eV, which passes the limit of 3% that was set beforehand. Radicals' aren't checked.", "On 16 measured polarisabilities (of hydrides, halides, three metallocenes and OsO4), ωB97M-V is off by a mean of 0.31 Å³ (3.6%), which passes the limit of 6% that was set beforehand, as do its trends. It had no case like this one, so this counts as unchecked."], "vertical_ionisation_energy_eV": {"ωB97M-V": 7.67, "PBE0-D3(BJ)": 7.26, "r²SCAN-D4": 6.79, "B2GP-PLYP-D3(BJ)": 7.46}, "Hartree–Fock_orbitals_[binding_eV,kinetic_eV,electrons]": [[9.0, 43.9, 4, "moved to the ionisation energy"], [9.8, 41.5, 2], [10.6, 38.2, 2], [12.2, 39.3, 2], [12.8, 37.0, 4], [13.5, 33.3, 2], [13.7, 33.6, 6], [14.4, 28.0, 6], [14.7, 26.8, 4], [15.8, 35.0, 6], [16.0, 28.7, 2], [16.3, 32.8, 2], [16.4, 27.2, 4], [17.1, 25.1, 2], [17.3, 28.6, 4], [17.4, 25.6, 2], [19.1, 30.8, 2], [22.4, 38.6, 6], [23.8, 31.7, 2], [25.6, 36.7, 8], [32.0, 46.8, 6], [32.8, 42.9, 2], [305.9, 436.0, 16], [422.6, 601.9, 8]], "BEB_cross_section_Å²": {"8 eV": 0.128, "10 eV": 0.973, "12 eV": 2.12, "15 eV": 4.63, "20 eV": 11.6, "30 eV": 22.5, "50 eV": 31.9, "70 eV": 34.1, "100 eV": 33.3, "200 eV": 26.5, "500 eV": 15.6, "1000 eV": 9.42}, "its_peak": {"eV": 76, "Å²": 34.1}, "BEB_rate_coefficient_for_Maxwellian_electrons_m³_per_s": {"kT = 2 eV": {"value": 1.3e-15, "with_the_methods'_highest_and_lowest_ionisation_energies": [1.3e-15, 2e-15]}, "kT = 3 eV": {"value": 7.8e-15, "with_the_methods'_highest_and_lowest_ionisation_energies": [7.8e-15, 1e-14]}, "kT = 5 eV": {"value": 4.5e-14, "with_the_methods'_highest_and_lowest_ionisation_energies": [4.5e-14, 5.3e-14]}, "kT = 10 eV": {"value": 2.3e-13, "with_the_methods'_highest_and_lowest_ionisation_energies": [2.3e-13, 2.5e-13]}}, "on_G₀W₀'s_levels": {"G₀W₀_levels_[binding_eV,kinetic_eV,electrons,make-up]": [[7.9, 45.2, 4, "76% N 2p"], [8.7, 42.6, 2, "72% N 2p"], [9.4, 38.9, 2, "62% N 2p, 20% H 1s"], [11.3, 40.2, 2, "45% N 2p, 23% C 2p"], [11.8, 37.9, 4, "37% N 2p, 28% C 2p"], [12.8, 33.8, 8, "54% C 2p, 34% H 1s"], [13.6, 28.5, 6, "55% C 2p, 36% H 1s"], [13.8, 27.3, 4, "59% C 2p, 37% H 1s"], [14.6, 36.1, 6, "49% C 2p, 29% N 2p"], [15.0, 28.1, 6, "53% C 2p, 27% H 1s"], [15.1, 33.9, 2, "48% C 2p, 27% N 2p"], [15.8, 25.3, 4, "48% C 2p, 22% N 2p"], [15.9, 29.3, 4, "43% C 2p, 26% N 2p"], [17.5, 32.5, 2, "32% C 2p, 27% N 2p"], [19.9, 39.8, 6, "32% H 1s, 24% C 2s"], [21.0, 31.1, 2, "25% N 2p, 24% C 2s"], [22.7, 37.9, 8, "48% C 2s, 31% H 1s"], [27.2, 47.6, 6, "43% N 2s, 25% C 2s"], [27.9, 42.8, 2, "45% N 2s, 21% C 2s"], [279.9, 435.5, 16, "99% C 1s", "DFT's"], [391.5, 601.4, 8, "100% N 1s", "DFT's"]], "BEB_cross_section_Å²": {"8 eV": 0.0243, "10 eV": 1.06, "12 eV": 2.44, "15 eV": 5.94, "20 eV": 14.4, "30 eV": 26.7, "50 eV": 36.5, "70 eV": 38.5, "100 eV": 37.3, "200 eV": 29.3, "500 eV": 17.1, "1000 eV": 10.3}, "its_peak": {"eV": 72, "Å²": 38.5}, "BEB_rate_coefficient_for_Maxwellian_electrons_m³_per_s": {"kT = 2 eV": 1.4e-15, "kT = 3 eV": 9.4e-15, "kT = 5 eV": 5.5e-14, "kT = 10 eV": 2.7e-13}, "agreement": "Its first level, at 7.93 eV, is 3% above ωB97M-V's vertical ionisation energy. Its peak is 13% above that on Hartree–Fock's levels, and its rate at kT = 3 eV is 20% above theirs."}, "in_ωB97M-V": {"dipole_moment_D": 0.0, "mean_polarisability_Å³": 24.1}, "atoms_in_ωB97X-D3(BJ)_Å": "Ge 0.000 0.000 0.000; C 0.228 2.281 1.632; N 0.801 0.982 1.324; C 2.253 0.993 1.363; H 0.610 3.083 0.968; H 0.467 2.572 2.671; H -0.866 2.253 1.528; H 2.654 0.014 1.062; H 2.611 1.209 2.387; H 2.692 1.759 0.691; C 0.488 -2.567 -1.045; N 0.824 -1.637 0.019; C 0.971 -2.296 1.305; H 0.320 -2.028 -1.989; H -0.427 -3.155 -0.825; H 1.312 -3.287 -1.204; H 1.824 -2.999 1.284; H 1.159 -1.556 2.097; H 0.071 -2.877 1.592; C -0.538 1.852 -2.050; N 0.172 0.630 -1.712; C 1.491 0.570 -2.318; H -0.739 1.894 -3.136; H -1.502 1.895 -1.523; H 0.033 2.765 -1.784; H 1.409 0.538 -3.420; H 2.024 -0.334 -1.990; H 2.120 1.447 -2.058; C -2.202 -0.279 1.730; N -1.795 0.023 0.369; C -2.689 -0.555 -0.619; H -1.470 0.117 2.448; H -2.301 -1.369 1.914; H -3.183 0.182 1.952; H -2.315 -0.363 -1.636; H -3.698 -0.111 -0.536; H -2.800 -1.653 -0.502", "run_times": ["ωB97X-D3(BJ) relaxations of a neutral species, with its vibrations, and its single points in four functionals and with spin–orbit coupling, and its ions at that structure, its Hartree–Fock orbitals and its dipole in small fields, in PySCF (37 atoms): 4,678 s on 16 vCPUs (AMD EPYC).", "ωB97X-D3(BJ) single points of a neutral and its cation, with the neutral's Hartree–Fock orbitals and G0W0 levels, in PySCF (37 atoms): 463 s on 16 vCPUs (AMD EPYC)."]}